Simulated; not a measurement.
{"material": "amorphous B₀.₇Hf₀.₃O₁N₀.₄₃ on GaN", "family": "amorphous insulators on GaN and silicon carbide", "design": {"channel": "GaN", "host": "B", "guest": "Hf", "share": 0.3, "nitrogen": 0.3}, "what": "one cell of amorphous B₀.₇Hf₀.₃O₁N₀.₄₃", "formula": "Hf15B35N21O51", "method": "Quenched from the melt with the learned potential PET-MAD, which also gave the vibrations, and relaxed with its cell in r²SCAN (our DFT code). The gap with vibrations is from one snapshot, so its difference from the gap at rest is noisy. A gap is at Γ. It passes over one filled level for every 20 anions, and up to as many empty ones that are spread over fewer than ten atoms. The optical permittivity is from r²SCAN in VASP.", "check_against_measurements": {"summary": "Barriers for holes were compared with 18 photoemission values from three groups, mostly of simple oxides on GaN. A change of insulator within one group's values was 0.63 eV off, against 1.03 eV for predicting no change, but among the metal oxides alone it was hardly better than predicting no change. Barriers for electrons failed the same check (1.6 eV off, no better than no change), and oxynitrides, the interface's own dipole and the other properties are unchecked.", "properties": {"barrier for holes": {"bar": "missed, with an error in a change of 0.63 eV, where 0.5 was allowed and predicting no change gives 1.03", "least_change_taken_as_resolved": "0.65 eV"}}, "failed": {"barrier for electrons": "an error in a change of 1.63 eV, against a bar of 0.50 and 1.60 for predicting no change"}}, "known_limit": "Against 12 measured cases on GaN and SiC, ten of this method's conduction edges were within about 0.8 eV, as often high as low. MgO's was about 3 eV too low, and that of an oxide of Al and Ti 1.5 eV too high. So a change in the barrier for electrons between insulators was no better than predicting none.", "caveats": ["By our own rule, a cell is partly crystallised if its cations' strongest Bragg peak is over half a perfect crystal's. Glassy ones have 0.15 to 0.4 of it, and some lie between.", "The hybrid's gaps of these glasses can miss those of real films by about 2 eV either way. Silica's is 9.9 eV against a measured 8.9 (Afanas'ev and Stesmans, 2000), and MgO's barriers on GaN are 2.3 eV for holes and 0.1 for electrons, against a measured 1.2 and 2.8 (Supardan and colleagues, 2019)."], "quench_ps": 14.4, "partly_crystallised": false, "density_g_cm3": 4.382, "optical_permittivity_zz": 3.015, "gap_ev": {"r2scan": 4.06, "hse06": 5.042, "dielectric_dependent_pbe0": 6.515, "dielectric_dependent_pbe0_with_vibrations": 6.095}, "cations": {"B": {"anions_around": 3.0, "median_bond_angstrom": 1.397}, "Hf": {"anions_around": 5.733, "median_bond_angstrom": 2.11}}, "largest_force_left_ev_angstrom": 0.025, "structure_from_learned_potential": {"lattice_angstrom": [[11.613, 0.0, 0.0], [0.0, 11.613, 0.0], [0.0, 0.0, 11.613]], "sites_fractional": [["B", 0.8806, 0.3011, 0.8756], ["O", 0.6785, 0.7307, 0.0511], ["O", 0.7938, 0.3965, 0.1866], ["O", 0.2426, 0.8966, 0.5578], ["B", 0.4189, 0.3257, 0.9413], ["B", 0.3086, 0.971, 0.6227], ["O", 0.4745, 0.6936, 0.1974], ["Hf", 0.9715, 0.7981, 0.8543], ["B", 0.6767, 0.403, 0.1708], ["B", 0.4514, 0.423, 0.409], ["Hf", 0.4643, 0.8641, 0.2589], ["O", 0.8024, 0.6335, 0.2966], ["N", 0.007, 0.936, 0.0245], ["O", 0.1826, 0.1326, 0.0416], ["O", 0.1421, 0.5567, 0.7091], ["B", 0.8846, 0.465, 0.155], ["B", 0.2195, 0.781, 0.2587], ["N", 0.8202, 0.0275, 0.0901], ["B", 0.1645, 0.3544, 0.2697], ["B", 0.1436, 0.5003, 0.6076], ["N", 0.4359, 0.3663, 0.0652], ["Hf", 0.2832, 0.2584, 0.1021], ["N", 0.2663, 0.0801, 0.6708], ["N", 0.3056, 0.284, 0.9219], ["N", 0.7962, 0.243, 0.8056], ["O", 0.5258, 0.9516, 0.1112], ["O", 0.5135, 0.3159, 0.8721], ["Hf", 0.6607, 0.671, 0.2068], ["O", 0.1709, 0.1181, 0.484], ["N", 0.716, 0.9783, 0.4436], ["Hf", 0.1406, 0.8322, 0.0643], ["O", 0.7002, 0.628, 0.6669], ["O", 0.2755, 0.5727, 0.0493], ["B", 0.9778, 0.4588, 0.9393], ["O", 0.9105, 0.6273, 0.5732], ["O", 0.5811, 0.6749, 0.8213], ["O", 0.9584, 0.5197, 0.2415], ["O", 0.2511, 0.4723, 0.5633], ["O", 0.179, 0.2374, 0.2647], ["B", 0.3066, 0.7799, 0.8865], ["Hf", 0.6253, 0.1983, 0.831], ["O", 0.0966, 0.7435, 0.7599], ["N", 0.7722, 0.1043, 0.2751], ["Hf", 0.092, 0.5571, 0.0925], ["B", 0.86, 0.085, 0.1926], ["B", 0.8062, 0.0517, 0.3829], ["Hf", 0.2521, 0.1317, 0.8469], ["B", 0.1678, 0.6511, 0.7739], ["B", 0.6521, 0.1568, 0.605], ["Hf", 0.436, 0.5295, 0.1531], ["N", 0.7576, 0.1104, 0.6413], ["O", 0.3652, 0.0417, 0.9184], ["O", 0.3875, 0.3486, 0.4772], ["O", 0.7476, 0.8271, 0.6397], ["B", 0.2715, 0.8481, 0.4537], ["O", 0.9538, 0.1449, 0.6994], ["N", 0.129, 0.7066, 0.2108], ["B", 0.883, 0.9335, 0.0429], ["B", 0.5035, 0.2845, 0.1289], ["O", 0.9499, 0.951, 0.7557], ["O", 0.3778, 0.8626, 0.4058], ["O", 0.284, 0.8497, 0.1871], ["O", 0.6202, 0.2897, 0.1593], ["B", 0.0933, 0.7179, 0.3369], ["B", 0.9543, 0.7114, 0.5019], ["O", 0.9315, 0.2456, 0.9664], ["B", 0.7189, 0.8133, 0.9805], ["B", 0.8353, 0.172, 0.7135], ["N", 0.9154, 0.047, 0.4355], ["O", 0.0515, 0.7061, 0.9927], ["O", 0.4415, 0.5922, 0.9462], ["O", 0.2388, 0.2737, 0.5975], ["Hf", 0.629, 0.0889, 0.1629], ["O", 0.6112, 0.1156, 0.9799], ["Hf", 0.8512, 0.9514, 0.5794], ["O", 0.9764, 0.1198, 0.2041], ["B", 0.2921, 0.3646, 0.5438], ["B", 0.2256, 0.156, 0.5809], ["N", 0.192, 0.7853, 0.3785], ["Hf", 0.0151, 0.1147, 0.0276], ["Hf", 0.0441, 0.1484, 0.3789], ["O", 0.8247, 0.4435, 0.5636], ["O", 0.5614, 0.4493, 0.4451], ["B", 0.0541, 0.3913, 0.4461], ["O", 0.956, 0.8214, 0.5341], ["B", 0.6094, 0.5989, 0.7378], ["B", 0.5062, 0.0264, 0.6515], ["O", 0.5417, 0.0562, 0.7631], ["B", 0.3204, 0.6003, 0.9445], ["N", 0.5582, 0.0152, 0.3308], ["B", 0.9135, 0.6097, 0.31], ["O", 0.137, 0.4183, 0.3636], ["N", 0.2662, 0.6622, 0.8514], ["N", 0.9294, 0.4896, 0.0484], ["O", 0.1863, 0.4061, 0.1633], ["B", 0.599, 0.0371, 0.448], ["O", 0.2261, 0.859, 0.9222], ["O", 0.8415, 0.7191, 0.787], ["B", 0.9964, 0.0592, 0.7682], ["O", 0.8386, 0.8349, 0.9924], ["O", 0.0915, 0.4823, 0.9328], ["O", 0.6211, 0.2692, 0.6368], ["N", 0.4278, 0.7974, 0.9005], ["Hf", 0.6552, 0.4327, 0.5855], ["N", 0.6309, 0.8116, 0.3086], ["O", 0.6625, 0.8794, 0.9071], ["N", 0.6096, 0.5026, 0.1684], ["B", 0.4874, 0.6894, 0.8884], ["O", 0.9875, 0.2974, 0.4263], ["O", 0.4066, 0.4594, 0.3058], ["B", 0.6491, 0.9183, 0.3532], ["O", 0.4232, 0.9438, 0.6388], ["O", 0.5602, 0.4971, 0.7113], ["O", 0.0767, 0.086, 0.8508], ["B", 0.7672, 0.7279, 0.6951], ["O", 0.9135, 0.4105, 0.8512], ["Hf", 0.5106, 0.9568, 0.9344], ["B", 0.9222, 0.5086, 0.5654], ["N", 0.04, 0.4641, 0.5465], ["O", 0.448, 0.1849, 0.159], ["N", 0.559, 0.085, 0.5547], ["N", 0.9915, 0.6742, 0.385]]}, "structure_after_r2scan": {"lattice_angstrom": [[11.809, -0.048, -0.206], [-0.048, 11.943, 0.187], [-0.206, 0.187, 11.2]], "sites_fractional": [["B", 0.8917, 0.2946, 0.8731], ["O", 0.6948, 0.7422, 0.0648], ["O", 0.7887, 0.4123, 0.1781], ["O", 0.2438, 0.9024, 0.5598], ["B", 0.4195, 0.3246, 0.9452], ["B", 0.311, 0.9777, 0.6217], ["O", 0.4723, 0.6925, 0.2], ["Hf", 0.9764, 0.7976, 0.8445], ["B", 0.6724, 0.4165, 0.1721], ["B", 0.4457, 0.4239, 0.4221], ["Hf", 0.4587, 0.853, 0.2657], ["O", 0.7989, 0.6305, 0.3072], ["N", 0.0271, 0.9242, 0.0172], ["O", 0.1931, 0.1311, 0.0491], ["O", 0.1335, 0.5737, 0.6961], ["B", 0.8818, 0.474, 0.1461], ["B", 0.2225, 0.7702, 0.2656], ["N", 0.855, 0.0285, 0.0586], ["B", 0.1565, 0.3539, 0.2696], ["B", 0.1365, 0.5028, 0.6055], ["N", 0.4308, 0.3722, 0.0694], ["Hf", 0.2794, 0.2641, 0.1056], ["N", 0.2723, 0.0826, 0.6696], ["N", 0.3091, 0.2802, 0.9216], ["N", 0.7983, 0.2354, 0.8162], ["O", 0.5137, 0.9478, 0.1127], ["O", 0.5157, 0.3065, 0.8838], ["Hf", 0.6584, 0.6754, 0.2178], ["O", 0.1554, 0.1199, 0.4869], ["N", 0.7109, 0.9808, 0.443], ["Hf", 0.1529, 0.8202, 0.0571], ["O", 0.6998, 0.6282, 0.6665], ["O", 0.2746, 0.574, 0.0427], ["B", 0.9817, 0.4535, 0.9285], ["O", 0.9096, 0.6253, 0.5708], ["O", 0.5882, 0.6724, 0.8263], ["O", 0.952, 0.5349, 0.233], ["O", 0.2419, 0.4677, 0.5732], ["O", 0.1658, 0.2404, 0.2658], ["B", 0.3147, 0.7803, 0.8754], ["Hf", 0.6276, 0.1988, 0.8384], ["O", 0.0991, 0.7544, 0.7477], ["N", 0.7617, 0.0814, 0.2475], ["Hf", 0.0936, 0.5545, 0.0871], ["B", 0.857, 0.0796, 0.1708], ["B", 0.797, 0.046, 0.3688], ["Hf", 0.257, 0.1298, 0.8507], ["B", 0.167, 0.6626, 0.7617], ["B", 0.658, 0.1556, 0.608], ["Hf", 0.4343, 0.5338, 0.155], ["N", 0.7606, 0.1067, 0.6455], ["O", 0.3707, 0.0386, 0.9205], ["O", 0.3805, 0.3538, 0.4929], ["O", 0.7392, 0.8252, 0.6327], ["B", 0.2721, 0.8426, 0.4619], ["O", 0.9531, 0.1519, 0.7089], ["N", 0.1362, 0.6964, 0.2142], ["B", 0.9053, 0.9286, 0.0287], ["B", 0.5027, 0.2984, 0.1405], ["O", 0.9523, 0.9553, 0.7485], ["O", 0.3779, 0.8472, 0.417], ["O", 0.2853, 0.8402, 0.1921], ["O", 0.6166, 0.3062, 0.1708], ["B", 0.0953, 0.7134, 0.3397], ["B", 0.9488, 0.7125, 0.4998], ["O", 0.9595, 0.243, 0.9596], ["B", 0.7309, 0.8201, 0.9842], ["B", 0.8355, 0.1682, 0.7215], ["N", 0.9035, 0.0492, 0.4292], ["O", 0.0573, 0.7012, 0.9832], ["O", 0.4399, 0.5963, 0.9433], ["O", 0.227, 0.272, 0.5986], ["Hf", 0.5942, 0.0893, 0.1697], ["O", 0.6113, 0.1095, 0.9911], ["Hf", 0.8465, 0.9473, 0.5777], ["O", 0.9669, 0.1258, 0.2029], ["B", 0.2824, 0.3642, 0.5528], ["B", 0.2188, 0.1569, 0.5815], ["N", 0.1929, 0.777, 0.3882], ["Hf", 0.0246, 0.1054, 0.0274], ["Hf", 0.0278, 0.1562, 0.3783], ["O", 0.8224, 0.4469, 0.5627], ["O", 0.5551, 0.4485, 0.4614], ["B", 0.0433, 0.3902, 0.446], ["O", 0.9439, 0.8194, 0.532], ["B", 0.6205, 0.595, 0.7481], ["B", 0.5057, 0.0363, 0.6507], ["O", 0.5423, 0.0624, 0.7669], ["B", 0.3204, 0.6033, 0.9359], ["N", 0.5455, 0.0043, 0.3365], ["B", 0.9109, 0.6155, 0.3081], ["O", 0.1274, 0.4149, 0.364], ["N", 0.269, 0.6683, 0.8389], ["N", 0.936, 0.4834, 0.0397], ["O", 0.1853, 0.4073, 0.162], ["B", 0.5964, 0.0353, 0.4499], ["O", 0.2392, 0.8555, 0.9151], ["O", 0.8454, 0.7194, 0.7805], ["B", 0.0004, 0.0602, 0.7653], ["O", 0.8507, 0.8338, 0.9842], ["O", 0.0928, 0.4813, 0.9235], ["O", 0.6278, 0.2649, 0.6424], ["N", 0.4353, 0.795, 0.889], ["Hf", 0.6609, 0.4289, 0.5986], ["N", 0.6245, 0.8076, 0.3227], ["O", 0.6664, 0.8847, 0.9121], ["N", 0.6054, 0.5127, 0.1713], ["B", 0.4919, 0.6891, 0.8846], ["O", 0.974, 0.3014, 0.4238], ["O", 0.4043, 0.4598, 0.3118], ["B", 0.6403, 0.9141, 0.3597], ["O", 0.4252, 0.9546, 0.6364], ["O", 0.5824, 0.4884, 0.7357], ["O", 0.087, 0.0776, 0.8472], ["B", 0.7643, 0.7278, 0.6899], ["O", 0.9163, 0.4026, 0.8398], ["Hf", 0.5122, 0.9514, 0.928], ["B", 0.9195, 0.5101, 0.5635], ["N", 0.0329, 0.464, 0.5449], ["O", 0.4496, 0.1979, 0.1745], ["N", 0.5635, 0.0905, 0.5535], ["N", 0.9893, 0.6806, 0.3814]]}, "run_times": ["r²SCAN and HSE06 on the channel's crystal in our DFT code (4 atoms): 11 s on 16 vCPUs (Intel Xeon).", "melt, quench and vibrations of the glass with PET-MAD, 6 runs (122 atoms): 2,668 to 2,915 s each on 4 vCPUs (AMD EPYC).", "r²SCAN relaxation of the glass in our DFT code, 6 runs (122 atoms): 206 to 900 s each on 16 vCPUs (AMD EPYC).", "levels of the glass in our DFT code, once with HSE06 and twice with dielectric-dependent PBE0, 6 runs (122 atoms): 377 to 585 s each on 16 vCPUs (AMD EPYC, Intel Xeon).", "melt and quench of the insulator on the channel with PET-MAD, 10 runs (305 atoms): 1,310 to 2,922 s each on 16 vCPUs (AMD EPYC).", "r²SCAN relaxation of the stack in our DFT code, 10 runs (395 atoms): 509 to 1,805 s each on 16 vCPUs (Intel Xeon)."]}